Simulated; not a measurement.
{"material": "amorphous Si₇₉Al₁₁Mg₁₀ oxide", "family": "silicate glasses and oxynitrides", "design": {"base": "Si", "second": "Al", "second_percent": 11, "third": "Mg", "third_percent": 10, "fourth": null, "fourth_percent": 0, "nitrogen": 0}, "nominal_atomic_percent": {"Al": 3.87, "Mg": 3.51, "O": 64.85, "Si": 27.77}, "method": "One cell of this glass, which learned potentials quenched from the melt and DFT then relaxed. One cell's values scatter about the glass's. Springs kept the hot anions from pairing. So fast a quench leaves more disorder than a real glass has, and the composition may really crystallise or unmix. VASP then calculated the cells in r²SCAN+rVV10 at one k-point, without spin. A cell counts as relaxed if no force is over 0.15 eV/Å. A learned potential proposes how the ions follow a strain or a field, and directions in which it slides are pinned. That can leave one cell's modulus a fifth too high. The moduli are Voigt's averages, an upper bound. Neighbours are counted within 1.32 times the cation's usual distance to its three nearest anions, and their means are over the cations. The mean bond length averages each kind of bond's median. The formation energy is from the elements' crystals and molecules, whose runs had their own cutoff and k-meshes, with no correction. The electrons' responses are plain r²SCAN's. The spectrum is of independent electrons on a finer mesh, with the empty bands raised by HSE06's shift. Tauc's line is fitted where α is 30,000 to 200,000 per cm, and no gap is given where it ends well below the cells' lowest transitions. The index is at 633 nm, from ε∞ in a finite field, with that spectrum's dispersion.", "check_against_measurements": {"summary": "Against measurements on dense films and bulk glasses of oxides and oxynitrides, this method's mean error, and its root-mean-square error in a change, were: density 1% low and 5% (45 cases); Young's modulus 18% low and 21% (29 cases); index 1% high and 3% (34 cases); dielectric constant κ 3% low and 37% (76 cases); Tauc gap 13% low and 23% (31 cases, and 1 with no value). Over amorphous materials of all sorts, they were 1% high and 2% for 50 bond lengths, and 1% high and 13% for 53 coordination numbers. No formation energy or thermal conductivity was compared.", "properties": {"density": {"bar": "met", "least_change_taken_as_resolved": "12%"}, "Young's modulus": {"bar": "missed, with an error in a change of 21% (23% among films), against a bar of 11% and 64% for predicting no change", "least_change_taken_as_resolved": "26%"}, "refractive index": {"bar": "missed, with an error in a change of 4.1% among films, against a bar of 3.5% and 19% for predicting no change", "least_change_taken_as_resolved": "7%"}, "dielectric constant κ": {"bar": "missed, with an error in a change of 37% (45% among films), against a bar of 15% and 90% for predicting no change", "least_change_taken_as_resolved": "45%"}, "Tauc gap": {"bar": "missed, with an error in a change of 23%, against a bar of 9% and 39% for predicting no change", "least_change_taken_as_resolved": "26%"}, "mean bond length": {"bar": "missed, with an error in a change of 2.7% among films, against a bar of 2% and 22% for predicting no change", "least_change_taken_as_resolved": "4%"}, "mean coordination number": {"bar": "missed, with an error in a change of 13% (15% among films), against a bar of 10% and 69% for predicting no change", "least_change_taken_as_resolved": "17%"}}}, "atoms_in_the_cell": {"Al": 4, "Mg": 4, "O": 66, "Si": 28}, "density_g_per_cm3": 2.355, "youngs_modulus_gpa": 79.465, "mean_coordination": 4.028, "mean_bond_length_angstrom": 1.682, "formation_energy_ev_per_atom": -2.981, "bulk_modulus_gpa": 43.628, "shear_modulus_gpa": 33.209, "failures": [], "structure_from_the_learned_potential": {"cubic_cell_side_angstrom": 11.324, "positions_angstrom": {"Al": [[6.184, 10.954, 1.005], [2.723, 7.074, 1.636], [0.52, 7.441, 4.076], [0.934, 5.387, 6.329]], "Mg": [[4.686, 7.573, 10.363], [4.069, 5.469, 6.509], [7.076, 10.665, 3.858], [0.526, 5.315, 1.607]], "O": [[1.943, 1.995, 4.939], [0.097, 11.15, 2.066], [1.172, 9.038, 7.179], [6.493, 6.538, 9.866], [7.04, 0.095, 10.895], [2.286, 1.307, 1.636], [10.808, 4.645, 10.154], [5.09, 8.672, 8.956], [4.592, 8.898, 4.027], [5.874, 1.966, 7.082], [8.827, 9.246, 5.907], [7.659, 8.677, 10.859], [1.943, 10.444, 0.282], [4.535, 10.481, 0.908], [4.279, 6.829, 2.389], [8.502, 6.722, 6.355], [0.949, 3.527, 1.884], [5.298, 5.166, 7.88], [2.205, 0.096, 6.657], [0.398, 1.043, 11.04], [3.306, 8.17, 0.223], [8.383, 4.56, 11.119], [9.574, 0.281, 9.814], [3.292, 3.491, 0.498], [9.023, 0.777, 1.587], [6.358, 8.471, 6.524], [1.96, 4.154, 9.63], [9.187, 6.69, 9.976], [11.268, 2.362, 8.934], [8.312, 2.533, 3.345], [9.117, 6.686, 3.764], [9.495, 9.44, 1.413], [2.613, 9.056, 2.348], [3.772, 8.705, 6.722], [6.548, 0.697, 2.437], [4.447, 6.401, 4.986], [7.317, 4.933, 3.015], [6.061, 3.883, 10.171], [7.068, 0.149, 5.555], [7.154, 2.65, 0.938], [2.17, 6.563, 6.865], [1.754, 4.634, 5.025], [7.897, 7.17, 1.515], [8.038, 2.284, 9.797], [3.269, 3.338, 3.137], [11.015, 6.267, 5.339], [2.69, 10.818, 4.213], [6.59, 7.343, 3.731], [6.986, 9.626, 1.914], [9.294, 10.716, 3.766], [0.45, 11.158, 8.577], [4.15, 5.592, 10.235], [2.084, 8.267, 4.824], [8.095, 8.306, 8.358], [3.952, 3.571, 5.755], [10.895, 8.832, 4.25], [6.34, 3.265, 4.843], [10.963, 10.814, 6.01], [8.834, 4.455, 5.109], [5.238, 10.742, 7.315], [7.532, 0.239, 8.231], [1.274, 6.78, 2.698], [2.132, 5.819, 0.481], [10.235, 5.972, 1.017], [0.283, 4.541, 7.622], [4.383, 1.183, 5.144]], "Si": [[1.162, 0.374, 0.95], [9.849, 10.839, 2.179], [11.05, 0.895, 9.579], [9.687, 5.489, 10.959], [5.218, 2.489, 5.713], [3.054, 9.313, 3.889], [0.841, 10.65, 7.114], [2.328, 8.129, 6.515], [8.061, 8.725, 1.102], [7.992, 0.662, 9.72], [7.93, 8.198, 6.766], [7.774, 1.709, 2.068], [10.026, 9.902, 5.038], [3.196, 9.65, 0.868], [5.572, 5.199, 9.41], [7.846, 7.519, 9.735], [4.962, 7.255, 3.791], [0.416, 3.911, 9.086], [7.686, 3.793, 4.124], [9.354, 5.996, 5.206], [5.162, 9.142, 7.466], [7.427, 3.336, 10.831], [2.683, 3.415, 4.638], [2.832, 0.694, 5.287], [2.404, 2.938, 1.78], [6.486, 0.418, 7.005], [2.859, 4.723, 10.862], [7.716, 6.497, 2.953]]}}, "structure_relaxed_by_dft": {"cubic_cell_side_angstrom": 11.302, "positions_angstrom": {"Al": [[6.159, 10.931, 1.014], [2.713, 7.049, 1.631], [0.514, 7.437, 4.058], [0.933, 5.377, 6.308]], "Mg": [[4.693, 7.556, 10.363], [4.065, 5.462, 6.491], [7.035, 10.625, 3.857], [0.523, 5.294, 1.615]], "O": [[1.938, 1.996, 4.921], [0.099, 11.128, 2.073], [1.157, 9.015, 7.161], [6.484, 6.523, 9.843], [7.016, 0.086, 10.882], [2.302, 1.287, 1.642], [10.807, 4.663, 10.139], [5.081, 8.642, 8.939], [4.587, 8.892, 4.009], [5.863, 1.97, 7.087], [8.807, 9.229, 5.884], [7.62, 8.669, 10.837], [1.921, 10.413, 0.272], [4.518, 10.439, 0.906], [4.282, 6.823, 2.368], [8.477, 6.71, 6.346], [0.964, 3.507, 1.88], [5.298, 5.145, 7.853], [2.2, 0.092, 6.644], [0.401, 1.061, 11.03], [3.285, 8.137, 0.213], [8.377, 4.55, 11.081], [9.553, 0.264, 9.818], [3.303, 3.464, 0.483], [9.001, 0.773, 1.57], [6.337, 8.462, 6.504], [1.959, 4.126, 9.603], [9.175, 6.693, 9.962], [11.217, 2.361, 8.923], [8.313, 2.523, 3.342], [9.105, 6.69, 3.757], [9.476, 9.42, 1.401], [2.593, 9.027, 2.337], [3.757, 8.704, 6.702], [6.528, 0.694, 2.443], [4.439, 6.397, 4.973], [7.31, 4.923, 3.015], [6.045, 3.874, 10.159], [7.052, 0.156, 5.544], [7.139, 2.653, 0.946], [2.174, 6.542, 6.849], [1.746, 4.626, 5.001], [7.874, 7.149, 1.499], [8.018, 2.27, 9.78], [3.291, 3.328, 3.123], [11.0, 6.275, 5.329], [2.676, 10.799, 4.195], [6.588, 7.344, 3.725], [6.968, 9.607, 1.925], [9.262, 10.703, 3.754], [0.451, 11.137, 8.572], [4.144, 5.578, 10.211], [2.077, 8.246, 4.81], [8.083, 8.307, 8.338], [3.946, 3.568, 5.742], [10.881, 8.835, 4.231], [6.342, 3.258, 4.847], [10.934, 10.812, 6.002], [8.835, 4.448, 5.101], [5.219, 10.731, 7.308], [7.518, 0.221, 8.219], [1.274, 6.758, 2.693], [2.127, 5.789, 0.482], [10.208, 5.964, 1.036], [0.276, 4.534, 7.6], [4.377, 1.177, 5.142]], "Si": [[1.162, 0.373, 0.954], [9.826, 10.818, 2.173], [11.024, 0.892, 9.574], [9.674, 5.491, 10.944], [5.214, 2.484, 5.709], [3.042, 9.294, 3.876], [0.835, 10.63, 7.106], [2.319, 8.112, 6.499], [8.037, 8.709, 1.098], [7.972, 0.646, 9.709], [7.909, 8.19, 6.747], [7.758, 1.702, 2.07], [10.004, 9.899, 5.023], [3.174, 9.617, 0.857], [5.565, 5.184, 9.386], [7.829, 7.515, 9.712], [4.958, 7.249, 3.777], [0.409, 3.904, 9.066], [7.685, 3.782, 4.121], [9.341, 5.994, 5.199], [5.145, 9.13, 7.451], [7.413, 3.329, 10.812], [2.685, 3.412, 4.617], [2.823, 0.692, 5.273], [2.422, 2.918, 1.773], [6.473, 0.422, 6.997], [2.857, 4.701, 10.834], [7.706, 6.487, 2.943]]}}, "run_times": ["melt and quench on the learned potential PET-MAD-S 1.6 (with VASP's single points, to correct its pressure), 6 runs (100 to 102 atoms): 3,183 to 8,749 s each on 4 vCPUs (AMD EPYC, Intel Xeon).", "r²SCAN+rVV10 relaxation in VASP, 6 runs (100 to 102 atoms): 252 to 607 s each on 16 vCPUs (AMD EPYC).", "r²SCAN response to a field in VASP, 4 runs (100 to 102 atoms): 1,159 to 1,453 s each on 16 vCPUs (AMD EPYC, Intel Xeon).", "r²SCAN response to a field in VASP (again, by damped steps, as the Born charges had missed their sum rule), 3 runs (100 to 102 atoms): 2,326 to 2,534 s each on 16 vCPUs (AMD EPYC).", "r²SCAN+rVV10 force constants in VASP, 4 runs (100 to 102 atoms): 354 to 738 s each on 16 vCPUs (AMD EPYC).", "r²SCAN+rVV10 elastic constants in VASP, 6 runs (100 to 102 atoms): 497 to 924 s each on 16 vCPUs (AMD EPYC, Intel Xeon).", "HSE06 levels in VASP, 4 runs (100 to 102 atoms): 102 to 164 s each on 16 vCPUs (AMD EPYC, Intel Xeon).", "r²SCAN optical spectrum in VASP, 4 runs (100 to 102 atoms): 374 to 702 s each on 16 vCPUs (AMD EPYC)."]}